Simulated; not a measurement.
{"formula": "CsSn2Br5", "space_group": "I4/mcm", "property": "refractive index and optical absorption", "method": {"name": "r²SCAN+rVV10 by independent particles, moved to HSE06's gap, without excitons, local fields, phonons or spin–orbit coupling", "program": "dft", "known_error": "In our tests on 54 crystals with direct gaps over 1.2 eV, it missed the refractive index measured below the gap by 3% on average, while Abbe numbers were about a quarter too high, and absorption near the edge was often only half the measured."}, "notes": ["The onsets share the error of HSE06's gap. In our tests on 31 oxides and halides of Zn, Cd, Ga, In, Ge, Sn or Sb, HSE06's gap was nearly always narrower than the measured one, by 0.55 eV on average.", "Coordinates of k are in the reciprocal axes of the conventional cell.", "The remaining notes are on the crystal's structure and ground state.", "The gap of a halide in r²SCAN+rVV10 is typically 25 to 35% too narrow, by our tests."], "caution": "Some of these results are doubtful; see the notes after them.", "values": {"refractive_index_at_long_wavelengths": 2.18, "electronic_permittivity": 4.74, "refractive_index_at_589_nm": 2.3, "refractive_index_at_589_nm_by_polarisation": {"across c": 2.35, "along c": 2.21}, "birefringence_at_long_wavelengths": 0.088, "birefringence_at_589_nm": 0.134, "abbe_number": 12, "onset_of_direct_absorption_at_1_per_μm_eV": 3.3, "onset_above_band_gap_eV": 0.21, "onset_of_direct_absorption_at_10_per_μm_eV": 3.44, "direct_absorption_at_589_nm_per_μm": 0, "efficiency_of_an_ideal_solar_cell_0.5_μm_thick_by_direct_absorption_percent": 2.1}, "structure": {"cell": {"a": 8.443, "c": 15.165}, "sites": [["Cs", "4a", 0, 0, 0.25], ["Sn", "8h", 0.1818, 0.6818, 0], ["Br", "4c", 0, 0, 0], ["Br", "16l", 0.1582, 0.6582, 0.3698]], "relaxed_in": "r²SCAN+rVV10", "starting_structure": "a measured one from the Crystallography Open Database"}, "measured": ["The measured optical gap is about 3.3 eV, at an unstated temperature, by diffuse reflectance, on a powder, taken here to be of the form with space group I4/mcm (López et al., Inorganic Chemistry, 2024).", "A measured optical gap includes the effect of vibrations, which usually narrow it, by as much as 1 eV in the widest gaps. The exciton's binding lowers it too, and only some calculations include that. It can lie above a calculated one where the gap is indirect or forbidden, or where it is read from a Tauc plot, which depends on the kind of transition that is assumed."], "ground_state": {"method": "r²SCAN+rVV10", "program": "dft", "energy_above_hull_meV_per_atom": 0, "magnetic_order": "none"}, "notes_on_the_results": {"notes": ["Every transition is moved up by 0.48 eV, which makes the least direct gap 3.30 eV, as in HSE06. The band gap in HSE06 is 3.09 eV, and without phonons nothing is absorbed between the two.", "The transition across r²SCAN+rVV10's least direct gap, at the zone-boundary point k = (0, 0, 1), is allowed: its Kane energy 2|p|²/m is 2.14 eV, as a mean over polarisations (3.2 across c and 0.00 along c). That is summed over the 2 transitions within about 0.03 eV of the lowest.", "Some polarisation reaches 1 per μm at 3.30 eV, and at 4.08 eV all of them do, a spread of 0.78 eV. By axis, it is first reached at 3.30 eV across c and 4.08 eV along c.", "Up to 10 eV, the mean ε₂, smoothed, has peaks of 2.6 at 3.6 eV, 9.6 at 5.4 eV and 3.7 at 9.0 eV.", "Sunlight (AM1.5G) offers 1.4 mA/cm² above the band gap of 3.09 eV, of which a film 500 nm thick on a mirror, with no reflection at its front, absorbs 0.8 by direct transitions. With only the radiative loss of a perfect absorber with that gap, a film's efficiency would be 2.1%.", "Spin–orbit coupling, which is left out, narrows the least direct gap by 0.11 eV, and may move the onsets by as much."]}, "run_times": {"this_property": ["HSE06 single point with band energies (16 atoms, 16 k-points, bands at 3 k-points): 25 s on 16 vCPUs (AMD EPYC).", "r²SCAN+rVV10 single point with independent-particle optics, 2 runs (16 atoms, 32 k-points): 43 s (1 k-point for the optics, 38 empty bands) and 7.0 min (93 empty bands) on 4 vCPUs (AMD EPYC).", "Together these used 37 vCPU-minutes."]}}